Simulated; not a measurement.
{"material": "amorphous TiO₂ on GaN", "family": "amorphous insulators on GaN and silicon carbide", "design": {"channel": "GaN", "host": "Ti", "guest": null, "share": 0.4, "nitrogen": 0}, "what": "one periodic stack of amorphous TiO₂ and GaN(0001), with two interfaces", "formula": "Ga120Ti36H18N120O81", "method": "Quenched from the melt with the learned potential PET-MAD, and partly relaxed in r²SCAN with the channel's inner planes held. The barriers use this stack's line-up, HSE06 edges for the channel, and dielectric-dependent PBE0 edges for the vibrating glass. The channel is two mirrored halves, whose backs are capped with hydrogen and face each other across a gap.", "check_against_measurements": {"summary": "Barriers for holes were compared with 18 photoemission values from three groups, mostly of simple oxides on GaN. A change of insulator within one group's values was 0.63 eV off, against 1.03 eV for predicting no change, but among the metal oxides alone it was hardly better than predicting no change. Barriers for electrons failed the same check (1.6 eV off, no better than no change), and oxynitrides, the interface's own dipole and the other properties are unchecked.", "properties": {"barrier for holes": {"bar": "missed, with an error in a change of 0.63 eV, where 0.5 was allowed and predicting no change gives 1.03", "least_change_taken_as_resolved": "0.65 eV"}}, "failed": {"barrier for electrons": "an error in a change of 1.63 eV, against a bar of 0.50 and 1.60 for predicting no change"}}, "caveats": ["The hybrid's gaps of these glasses can miss those of real films by about 2 eV either way. Silica's is 9.9 eV against a measured 8.9 (Afanas'ev and Stesmans, 2000), and MgO's barriers on GaN are 2.3 eV for holes and 0.1 for electrons, against a measured 1.2 and 2.8 (Supardan and colleagues, 2019)."], "caution": "Some of these results are doubtful; see the notes after them.", "against_photoemission": "In this design's mean, the insulator's conduction edge over the channel's valence edge is 0.48 eV above one group's measured value, and the barrier for holes is 0.53 eV above one group's measured value.", "quench_ps": 13.8, "barriers_ev": {"electrons": 0.9, "holes": 0.607}, "r2scan_gap_at_one_k_point_ev": 2.255, "largest_force_left_ev_angstrom": 0.477, "structure_from_learned_potential": {"lattice_angstrom": [[9.567, 5.524, 0.0], [-9.567, 5.524, 0.0], [0.0, 0.0, 46.315]], "sites_fractional": [["Ga", 0.9981, 0.5061, 0.6065], ["Ga", 0.1669, 0.8341, 0.6034], ["Ga", 0.0001, 0.0042, 0.6073], ["Ga", 0.1667, 0.3359, 0.6052], ["Ga", 0.3357, 0.6671, 0.6067], ["Ga", 0.3339, 0.1674, 0.607], ["Ga", 0.4983, 0.5029, 0.6045], ["Ga", 0.6686, 0.8367, 0.6019], ["Ga", 0.5011, 0.9988, 0.6044], ["Ga", 0.6627, 0.3362, 0.608], ["Ga", 0.8305, 0.6682, 0.6045], ["Ga", 0.8304, 0.1663, 0.606], ["N", 0.1688, 0.6675, 0.5919], ["N", 0.334, 0.0017, 0.5916], ["N", 0.1687, 0.1686, 0.5926], ["N", 0.3332, 0.5013, 0.5908], ["N", 0.4988, 0.8327, 0.5906], ["N", 0.4969, 0.3345, 0.5924], ["N", 0.6652, 0.6667, 0.5905], ["N", 0.8368, 0.0047, 0.5909], ["N", 0.6648, 0.171, 0.5925], ["N", 0.8286, 0.4996, 0.592], ["N", 0.9997, 0.8364, 0.592], ["N", 0.9968, 0.3364, 0.5934], ["Ga", 0.1673, 0.6662, 0.5498], ["Ga", 0.3337, 0.0008, 0.5496], ["Ga", 0.1673, 0.1668, 0.5503], ["Ga", 0.3335, 0.5004, 0.5494], ["Ga", 0.4989, 0.8327, 0.5491], ["Ga", 0.4997, 0.3331, 0.5502], ["Ga", 0.6664, 0.666, 0.5489], ["Ga", 0.8348, 0.0014, 0.5493], ["Ga", 0.6666, 0.1679, 0.5502], ["Ga", 0.8323, 0.4992, 0.55], ["Ga", 0.9997, 0.8343, 0.5498], ["Ga", 0.9994, 0.3339, 0.5504], ["N", 0.0, 0.5, 0.5359], ["N", 0.1667, 0.8333, 0.5359], ["N", 0.0, 0.0, 0.5359], ["N", 0.1667, 0.3333, 0.5359], ["N", 0.3333, 0.6667, 0.5359], ["N", 0.3333, 0.1667, 0.5359], ["N", 0.5, 0.5, 0.5359], ["N", 0.6667, 0.8333, 0.5359], ["N", 0.5, 0.0, 0.5359], ["N", 0.6667, 0.3333, 0.5359], ["N", 0.8333, 0.6667, 0.5359], ["N", 0.8333, 0.1667, 0.5359], ["Ga", 0.0, 0.5, 0.4936], ["Ga", 0.1667, 0.8333, 0.4936], ["Ga", 0.0, 0.0, 0.4936], ["Ga", 0.1667, 0.3333, 0.4936], ["Ga", 0.3333, 0.6667, 0.4936], ["Ga", 0.3333, 0.1667, 0.4936], ["Ga", 0.5, 0.5, 0.4936], ["Ga", 0.6667, 0.8333, 0.4936], ["Ga", 0.5, 0.0, 0.4936], ["Ga", 0.6667, 0.3333, 0.4936], ["Ga", 0.8333, 0.6667, 0.4936], ["Ga", 0.8333, 0.1667, 0.4936], ["N", 0.1667, 0.6667, 0.4798], ["N", 0.3333, 1.0, 0.4798], ["N", 0.1667, 0.1667, 0.4798], ["N", 0.3333, 0.5, 0.4798], ["N", 0.5, 0.8333, 0.4798], ["N", 0.5, 0.3333, 0.4798], ["N", 0.6667, 0.6667, 0.4798], ["N", 0.8333, 1.0, 0.4798], ["N", 0.6667, 0.1667, 0.4798], ["N", 0.8333, 0.5, 0.4798], ["N", 0.0, 0.8333, 0.4798], ["N", 1.0, 0.3333, 0.4798], ["Ga", 0.1667, 0.6667, 0.4376], ["Ga", 0.3333, 1.0, 0.4376], ["Ga", 0.1667, 0.1667, 0.4376], ["Ga", 0.3333, 0.5, 0.4376], ["Ga", 0.5, 0.8333, 0.4376], ["Ga", 0.5, 0.3333, 0.4376], ["Ga", 0.6667, 0.6667, 0.4376], ["Ga", 0.8333, 1.0, 0.4376], ["Ga", 0.6667, 0.1667, 0.4376], ["Ga", 0.8333, 0.5, 0.4376], ["Ga", 0.0, 0.8333, 0.4376], ["Ga", 1.0, 0.3333, 0.4376], ["N", 0.0, 0.5, 0.4237], ["N", 0.1667, 0.8333, 0.4237], ["N", 0.0, 0.0, 0.4237], ["N", 0.1667, 0.3333, 0.4237], ["N", 0.3333, 0.6667, 0.4237], ["N", 0.3333, 0.1667, 0.4237], ["N", 0.5, 0.5, 0.4237], ["N", 0.6667, 0.8333, 0.4237], ["N", 0.5, 0.0, 0.4237], ["N", 0.6667, 0.3333, 0.4237], ["N", 0.8333, 0.6667, 0.4237], ["N", 0.8333, 0.1667, 0.4237], ["Ga", 0.0, 0.5, 0.3815], ["Ga", 0.1667, 0.8333, 0.3815], ["Ga", 0.0, 0.0, 0.3815], ["Ga", 0.1667, 0.3333, 0.3815], ["Ga", 0.3333, 0.6667, 0.3815], ["Ga", 0.3333, 0.1667, 0.3815], ["Ga", 0.5, 0.5, 0.3815], ["Ga", 0.6667, 0.8333, 0.3815], ["Ga", 0.5, 0.0, 0.3815], ["Ga", 0.6667, 0.3333, 0.3815], ["Ga", 0.8333, 0.6667, 0.3815], ["Ga", 0.8333, 0.1667, 0.3815], ["N", 0.1667, 0.6667, 0.3677], ["N", 0.3333, 1.0, 0.3677], ["N", 0.1667, 0.1667, 0.3677], ["N", 0.3333, 0.5, 0.3677], ["N", 0.5, 0.8333, 0.3677], ["N", 0.5, 0.3333, 0.3677], ["N", 0.6667, 0.6667, 0.3677], ["N", 0.8333, 1.0, 0.3677], ["N", 0.6667, 0.1667, 0.3677], ["N", 0.8333, 0.5, 0.3677], ["N", 0.0, 0.8333, 0.3677], ["N", 1.0, 0.3333, 0.3677], ["H", 0.3333, 1.0, 0.3456], ["H", 0.1667, 0.1667, 0.3456], ["H", 0.3333, 0.5, 0.3456], ["H", 0.5, 0.8333, 0.3456], ["H", 0.6667, 0.6667, 0.3456], ["H", 0.6667, 0.1667, 0.3456], ["H", 0.8333, 0.5, 0.3456], ["H", 0.0, 0.8333, 0.3456], ["H", 1.0, 0.3333, 0.3456], ["Ga", 0.0001, 0.4968, 0.0023], ["Ga", 0.1652, 0.8304, 0.0017], ["Ga", 0.0038, 0.9995, 0.0013], ["Ga", 0.1677, 0.3322, 0.9999], ["Ga", 0.3303, 0.6629, 0.0001], ["Ga", 0.3332, 0.1675, 0.0015], ["Ga", 0.5014, 0.5019, 0.9996], ["Ga", 0.6697, 0.8321, 0.0006], ["Ga", 0.4959, 0.999, 0.9985], ["Ga", 0.6699, 0.3338, 0.9989], ["Ga", 0.8336, 0.6651, 0.0004], ["Ga", 0.8339, 0.1664, 0.0025], ["N", 0.1657, 0.6644, 0.015], ["N", 0.3321, 0.0003, 0.0144], ["N", 0.1664, 0.1672, 0.0148], ["N", 0.3342, 0.4983, 0.0139], ["N", 0.5001, 0.8323, 0.0121], ["N", 0.5037, 0.3347, 0.0127], ["N", 0.6676, 0.6667, 0.0148], ["N", 0.8351, 0.9994, 0.0142], ["N", 0.6638, 0.1638, 0.0133], ["N", 0.8337, 0.4989, 0.0141], ["N", 0.999, 0.8318, 0.0142], ["N", 0.0011, 0.3299, 0.0153], ["Ga", 0.1668, 0.6664, 0.0566], ["Ga", 0.3335, 0.0002, 0.0562], ["Ga", 0.1666, 0.1672, 0.0565], ["Ga", 0.3336, 0.4997, 0.0559], ["Ga", 0.5, 0.8334, 0.0553], ["Ga", 0.5011, 0.3342, 0.0555], ["Ga", 0.6667, 0.6666, 0.0562], ["Ga", 0.8336, 0.9997, 0.0563], ["Ga", 0.6656, 0.1662, 0.0558], ["Ga", 0.8331, 0.4998, 0.0561], ["Ga", 0.9997, 0.8329, 0.0563], ["Ga", 0.0008, 0.3329, 0.0568], ["N", 0.0, 0.5, 0.0699], ["N", 0.1667, 0.8333, 0.0699], ["N", 0.0, 0.0, 0.0699], ["N", 0.1667, 0.3333, 0.0699], ["N", 0.3333, 0.6667, 0.0699], ["N", 0.3333, 0.1667, 0.0699], ["N", 0.5, 0.5, 0.0699], ["N", 0.6667, 0.8333, 0.0699], ["N", 0.5, 0.0, 0.0699], ["N", 0.6667, 0.3333, 0.0699], ["N", 0.8333, 0.6667, 0.0699], ["N", 0.8333, 0.1667, 0.0699], ["Ga", 0.0, 0.5, 0.1122], ["Ga", 0.1667, 0.8333, 0.1122], ["Ga", 0.0, 0.0, 0.1122], ["Ga", 0.1667, 0.3333, 0.1122], ["Ga", 0.3333, 0.6667, 0.1122], ["Ga", 0.3333, 0.1667, 0.1122], ["Ga", 0.5, 0.5, 0.1122], ["Ga", 0.6667, 0.8333, 0.1122], ["Ga", 0.5, 0.0, 0.1122], ["Ga", 0.6667, 0.3333, 0.1122], ["Ga", 0.8333, 0.6667, 0.1122], ["Ga", 0.8333, 0.1667, 0.1122], ["N", 0.1667, 0.6667, 0.126], ["N", 0.3333, 1.0, 0.126], ["N", 0.1667, 0.1667, 0.126], ["N", 0.3333, 0.5, 0.126], ["N", 0.5, 0.8333, 0.126], ["N", 0.5, 0.3333, 0.126], ["N", 0.6667, 0.6667, 0.126], ["N", 0.8333, 1.0, 0.126], ["N", 0.6667, 0.1667, 0.126], ["N", 0.8333, 0.5, 0.126], ["N", 0.0, 0.8333, 0.126], ["N", 1.0, 0.3333, 0.126], ["Ga", 0.1667, 0.6667, 0.1682], ["Ga", 0.3333, 1.0, 0.1682], ["Ga", 0.1667, 0.1667, 0.1682], ["Ga", 0.3333, 0.5, 0.1682], ["Ga", 0.5, 0.8333, 0.1682], ["Ga", 0.5, 0.3333, 0.1682], ["Ga", 0.6667, 0.6667, 0.1682], ["Ga", 0.8333, 1.0, 0.1682], ["Ga", 0.6667, 0.1667, 0.1682], ["Ga", 0.8333, 0.5, 0.1682], ["Ga", 0.0, 0.8333, 0.1682], ["Ga", 1.0, 0.3333, 0.1682], ["N", 0.0, 0.5, 0.182], ["N", 0.1667, 0.8333, 0.182], ["N", 0.0, 0.0, 0.182], ["N", 0.1667, 0.3333, 0.182], ["N", 0.3333, 0.6667, 0.182], ["N", 0.3333, 0.1667, 0.182], ["N", 0.5, 0.5, 0.182], ["N", 0.6667, 0.8333, 0.182], ["N", 0.5, 0.0, 0.182], ["N", 0.6667, 0.3333, 0.182], ["N", 0.8333, 0.6667, 0.182], ["N", 0.8333, 0.1667, 0.182], ["Ga", 0.0, 0.5, 0.2243], ["Ga", 0.1667, 0.8333, 0.2243], ["Ga", 0.0, 0.0, 0.2243], ["Ga", 0.1667, 0.3333, 0.2243], ["Ga", 0.3333, 0.6667, 0.2243], ["Ga", 0.3333, 0.1667, 0.2243], ["Ga", 0.5, 0.5, 0.2243], ["Ga", 0.6667, 0.8333, 0.2243], ["Ga", 0.5, 0.0, 0.2243], ["Ga", 0.6667, 0.3333, 0.2243], ["Ga", 0.8333, 0.6667, 0.2243], ["Ga", 0.8333, 0.1667, 0.2243], ["N", 0.1667, 0.6667, 0.2381], ["N", 0.3333, 1.0, 0.2381], ["N", 0.1667, 0.1667, 0.2381], ["N", 0.3333, 0.5, 0.2381], ["N", 0.5, 0.8333, 0.2381], ["N", 0.5, 0.3333, 0.2381], ["N", 0.6667, 0.6667, 0.2381], ["N", 0.8333, 1.0, 0.2381], ["N", 0.6667, 0.1667, 0.2381], ["N", 0.8333, 0.5, 0.2381], ["N", 0.0, 0.8333, 0.2381], ["N", 1.0, 0.3333, 0.2381], ["H", 0.3333, 1.0, 0.2601], ["H", 0.1667, 0.1667, 0.2601], ["H", 0.3333, 0.5, 0.2601], ["H", 0.5, 0.8333, 0.2601], ["H", 0.6667, 0.6667, 0.2601], ["H", 0.6667, 0.1667, 0.2601], ["H", 0.8333, 0.5, 0.2601], ["H", 0.0, 0.8333, 0.2601], ["H", 1.0, 0.3333, 0.2601], ["O", 0.2941, 0.955, 0.698], ["O", 0.1689, 0.8476, 0.6445], ["O", 0.5009, 0.189, 0.8829], ["Ti", 0.9908, 0.0064, 0.8229], ["O", 0.7838, 0.1051, 0.8539], ["Ti", 0.6573, 0.1618, 0.876], ["O", 0.5903, 0.6562, 0.7985], ["O", 0.2386, 0.4882, 0.9061], ["Ti", 0.8328, 0.3158, 0.9406], ["O", 0.8958, 0.7089, 0.8556], ["O", 0.7769, 0.9467, 0.9082], ["O", 0.9851, 0.0143, 0.8628], ["Ti", 0.8574, 0.0199, 0.9427], ["O", 0.6852, 0.6273, 0.9044], ["Ti", 0.7049, 0.2348, 0.7055], ["O", 0.9846, 0.8546, 0.6871], ["Ti", 0.3533, 0.4945, 0.7695], ["O", 0.0303, 0.5449, 0.7508], ["Ti", 0.8949, 0.0827, 0.8829], ["O", 0.2713, 0.5713, 0.7912], ["Ti", 0.6804, 0.9839, 0.6662], ["O", 0.5797, 0.4765, 0.8481], ["O", 0.1685, 0.3404, 0.9596], ["O", 0.6871, 0.2137, 0.7432], ["O", 0.0854, 0.2258, 0.6942], ["O", 0.7965, 0.3474, 0.8616], ["O", 0.3792, 0.3813, 0.7949], ["Ti", 0.9906, 0.0404, 0.6841], ["O", 0.6119, 0.4406, 0.7601], ["O", 0.0125, 0.016, 0.9605], ["O", 0.3572, 0.7146, 0.8441], ["O", 0.1042, 0.828, 0.7518], ["O", 0.1994, 0.5236, 0.697], ["Ti", 0.6204, 0.0619, 0.7759], ["Ti", 0.5246, 0.2574, 0.7493], ["Ti", 0.2349, 0.2628, 0.7177], ["O", 0.0499, 0.6781, 0.6985], ["O", 0.7857, 0.194, 0.7958], ["O", 0.2845, 0.6316, 0.9616], ["Ti", 0.6801, 0.665, 0.9429], ["O", 0.8295, 0.6979, 0.6444], ["Ti", 0.2954, 0.4939, 0.6677], ["O", 0.1204, 0.7009, 0.8094], ["O", 0.2319, 0.0161, 0.917], ["O", 0.8537, 0.6419, 0.7834], ["Ti", 0.657, 0.6812, 0.6644], ["Ti", 0.5451, 0.3881, 0.6748], ["O", 0.1617, 0.8195, 0.9624], ["Ti", 0.9058, 0.2369, 0.8239], ["O", 0.7639, 0.7694, 0.7435], ["Ti", 0.994, 0.709, 0.6624], ["O", 0.7151, 0.8446, 0.9605], ["O", 0.6709, 0.8351, 0.6414], ["Ti", 0.624, 0.7944, 0.7298], ["Ti", 0.9759, 0.4468, 0.8723], ["O", 0.8875, 0.3693, 0.6991], ["O", 0.6389, 0.3534, 0.647], ["Ti", 0.0721, 0.7809, 0.8428], ["Ti", 0.7058, 0.6407, 0.8657], ["O", 0.614, 0.933, 0.7479], ["Ti", 0.1219, 0.8933, 0.715], ["Ti", 0.2057, 0.3521, 0.8826], ["O", 0.0837, 0.9133, 0.8169], ["Ti", 0.3202, 0.1157, 0.8791], ["O", 0.242, 0.9202, 0.8631], ["Ti", 0.3431, 0.9882, 0.6608], ["O", 0.4934, 0.1199, 0.7774], ["O", 0.2226, 0.3739, 0.7455], ["O", 0.0205, 0.2917, 0.8721], ["O", 0.3092, 0.7948, 0.9104], ["O", 0.8313, 0.1576, 0.9612], ["O", 0.7057, 0.3336, 0.9594], ["O", 0.7879, 0.1292, 0.6446], ["O", 0.3059, 0.1815, 0.9627], ["O", 0.8163, 0.6574, 0.961], ["Ti", 0.1815, 0.139, 0.9357], ["O", 0.3055, 0.1956, 0.846], ["O", 0.6519, 0.7634, 0.8557], ["O", 0.4811, 0.9638, 0.6441], ["O", 0.9708, 0.4415, 0.9121], ["O", 0.3704, 0.3793, 0.69], ["O", 0.4576, 0.9918, 0.9596], ["O", 0.3558, 0.2208, 0.74], ["O", 0.1834, 0.363, 0.6439], ["O", 0.9914, 0.4497, 0.9636], ["O", 0.7425, 0.1827, 0.9093], ["O", 0.4961, 0.6243, 0.7467], ["O", 0.5671, 0.2855, 0.7053], ["O", 0.1191, 0.0551, 0.7182], ["Ti", 0.2004, 0.5955, 0.8237], ["Ti", 0.6901, 0.6242, 0.7695], ["O", 0.5754, 0.7438, 0.6909], ["O", 0.1033, 0.6366, 0.8629], ["O", 0.5698, 0.9271, 0.805], ["O", 0.2982, 0.442, 0.8501], ["O", 0.8174, 0.9087, 0.8094], ["Ti", 0.0457, 0.5167, 0.7116], ["Ti", 0.3479, 0.8284, 0.8722], ["Ti", 0.4047, 0.3768, 0.8326], ["O", 0.0271, 0.4293, 0.8286], ["O", 0.3425, 0.6452, 0.6455], ["O", 0.9877, 0.566, 0.6432], ["O", 0.5114, 0.5244, 0.6458], ["O", 0.6723, 0.5563, 0.6886], ["O", 0.2755, 0.2471, 0.9009], ["Ti", 0.6327, 0.8151, 0.8186], ["O", 0.0125, 0.1494, 0.9173], ["O", 0.3561, 0.1473, 0.647], ["O", 0.0088, 0.0366, 0.6458], ["O", 0.807, 0.9818, 0.6927], ["Ti", 0.0247, 0.6752, 0.7734], ["Ti", 0.1594, 0.4856, 0.9423], ["Ti", 0.3011, 0.9079, 0.9383], ["O", 0.5252, 0.5414, 0.9607], ["O", 0.029, 0.1821, 0.8131], ["O", 0.6095, 0.0596, 0.6919], ["O", 0.5202, 0.9721, 0.8717]]}, "structure_after_r2scan": {"lattice_angstrom": [[9.567, 5.524, 0.0], [-9.567, 5.524, 0.0], [0.0, 0.0, 46.315]], "sites_fractional": [["Ga", 0.9982, 0.505, 0.6064], ["Ga", 0.166, 0.8328, 0.6027], ["Ga", 0.002, 0.0029, 0.6063], ["Ga", 0.1709, 0.3378, 0.606], ["Ga", 0.3348, 0.6675, 0.6055], ["Ga", 0.3341, 0.1679, 0.6068], ["Ga", 0.4998, 0.5043, 0.6063], ["Ga", 0.6656, 0.8322, 0.6019], ["Ga", 0.504, 0.9999, 0.6033], ["Ga", 0.6632, 0.3376, 0.6082], ["Ga", 0.8311, 0.6689, 0.6051], ["Ga", 0.8338, 0.1666, 0.6048], ["N", 0.1672, 0.6666, 0.5914], ["N", 0.3352, 0.0013, 0.5917], ["N", 0.1691, 0.1691, 0.5925], ["N", 0.3359, 0.5028, 0.5909], ["N", 0.4989, 0.8332, 0.5901], ["N", 0.4975, 0.3356, 0.5927], ["N", 0.6658, 0.6653, 0.5908], ["N", 0.8358, 0.001, 0.5911], ["N", 0.6679, 0.1728, 0.5925], ["N", 0.8294, 0.5003, 0.5922], ["N", 0.0001, 0.8356, 0.5915], ["N", 0.0006, 0.337, 0.5935], ["Ga", 0.167, 0.666, 0.5496], ["Ga", 0.3337, 0.0008, 0.5495], ["Ga", 0.1675, 0.1672, 0.5503], ["Ga", 0.3342, 0.5004, 0.5496], ["Ga", 0.4989, 0.8327, 0.5488], ["Ga", 0.4997, 0.3339, 0.5505], ["Ga", 0.6662, 0.6654, 0.5492], ["Ga", 0.8345, 0.0004, 0.5493], ["Ga", 0.6671, 0.1686, 0.55], ["Ga", 0.8323, 0.4996, 0.5502], ["Ga", 0.9994, 0.8338, 0.5495], ["Ga", 0.0007, 0.3345, 0.5504], ["N", 0.0, 0.5, 0.5359], ["N", 0.1667, 0.8333, 0.5359], ["N", 0.0, 0.0, 0.5359], ["N", 0.1667, 0.3333, 0.5359], ["N", 0.3333, 0.6667, 0.5359], ["N", 0.3333, 0.1667, 0.5359], ["N", 0.5, 0.5, 0.5359], ["N", 0.6667, 0.8333, 0.5359], ["N", 0.5, 0.0, 0.5359], ["N", 0.6667, 0.3333, 0.5359], ["N", 0.8333, 0.6667, 0.5359], ["N", 0.8333, 0.1667, 0.5359], ["Ga", 0.0, 0.5, 0.4936], ["Ga", 0.1667, 0.8333, 0.4936], ["Ga", 0.0, 0.0, 0.4936], ["Ga", 0.1667, 0.3333, 0.4936], ["Ga", 0.3333, 0.6667, 0.4936], ["Ga", 0.3333, 0.1667, 0.4936], ["Ga", 0.5, 0.5, 0.4936], ["Ga", 0.6667, 0.8333, 0.4936], ["Ga", 0.5, 0.0, 0.4936], ["Ga", 0.6667, 0.3333, 0.4936], ["Ga", 0.8333, 0.6667, 0.4936], ["Ga", 0.8333, 0.1667, 0.4936], ["N", 0.1667, 0.6667, 0.4798], ["N", 0.3333, 1.0, 0.4798], ["N", 0.1667, 0.1667, 0.4798], ["N", 0.3333, 0.5, 0.4798], ["N", 0.5, 0.8333, 0.4798], ["N", 0.5, 0.3333, 0.4798], ["N", 0.6667, 0.6667, 0.4798], ["N", 0.8333, 1.0, 0.4798], ["N", 0.6667, 0.1667, 0.4798], ["N", 0.8333, 0.5, 0.4798], ["N", 0.0, 0.8333, 0.4798], ["N", 1.0, 0.3333, 0.4798], ["Ga", 0.1667, 0.6667, 0.4376], ["Ga", 0.3333, 1.0, 0.4376], ["Ga", 0.1667, 0.1667, 0.4376], ["Ga", 0.3333, 0.5, 0.4376], ["Ga", 0.5, 0.8333, 0.4376], ["Ga", 0.5, 0.3333, 0.4376], ["Ga", 0.6667, 0.6667, 0.4376], ["Ga", 0.8333, 1.0, 0.4376], ["Ga", 0.6667, 0.1667, 0.4376], ["Ga", 0.8333, 0.5, 0.4376], ["Ga", 0.0, 0.8333, 0.4376], ["Ga", 1.0, 0.3333, 0.4376], ["N", 0.0, 0.5, 0.4237], ["N", 0.1667, 0.8333, 0.4237], ["N", 0.0, 0.0, 0.4237], ["N", 0.1667, 0.3333, 0.4237], ["N", 0.3333, 0.6667, 0.4237], ["N", 0.3333, 0.1667, 0.4237], ["N", 0.5, 0.5, 0.4237], ["N", 0.6667, 0.8333, 0.4237], ["N", 0.5, 0.0, 0.4237], ["N", 0.6667, 0.3333, 0.4237], ["N", 0.8333, 0.6667, 0.4237], ["N", 0.8333, 0.1667, 0.4237], ["Ga", 0.0, 0.5, 0.3815], ["Ga", 0.1667, 0.8333, 0.3815], ["Ga", 0.0, 0.0, 0.3815], ["Ga", 0.1667, 0.3333, 0.3815], ["Ga", 0.3333, 0.6667, 0.3815], ["Ga", 0.3333, 0.1667, 0.3815], ["Ga", 0.5, 0.5, 0.3815], ["Ga", 0.6667, 0.8333, 0.3815], ["Ga", 0.5, 0.0, 0.3815], ["Ga", 0.6667, 0.3333, 0.3815], ["Ga", 0.8333, 0.6667, 0.3815], ["Ga", 0.8333, 0.1667, 0.3815], ["N", 0.1667, 0.6667, 0.3677], ["N", 0.3333, 1.0, 0.3677], ["N", 0.1667, 0.1667, 0.3677], ["N", 0.3333, 0.5, 0.3677], ["N", 0.5, 0.8333, 0.3677], ["N", 0.5, 0.3333, 0.3677], ["N", 0.6667, 0.6667, 0.3677], ["N", 0.8333, 1.0, 0.3677], ["N", 0.6667, 0.1667, 0.3677], ["N", 0.8333, 0.5, 0.3677], ["N", 0.0, 0.8333, 0.3677], ["N", 1.0, 0.3333, 0.3677], ["H", 0.3333, 1.0, 0.3456], ["H", 0.1667, 0.1667, 0.3456], ["H", 0.3333, 0.5, 0.3456], ["H", 0.5, 0.8333, 0.3456], ["H", 0.6667, 0.6667, 0.3456], ["H", 0.6667, 0.1667, 0.3456], ["H", 0.8333, 0.5, 0.3456], ["H", 0.0, 0.8333, 0.3456], ["H", 1.0, 0.3333, 0.3456], ["Ga", 0.0006, 0.4947, 0.0], ["Ga", 0.1665, 0.8301, 0.0014], ["Ga", 0.0022, 0.998, 0.0015], ["Ga", 0.1703, 0.3294, 0.0017], ["Ga", 0.3337, 0.6651, 0.0018], ["Ga", 0.3326, 0.1622, 0.0003], ["Ga", 0.5011, 0.501, 0.9998], ["Ga", 0.6696, 0.8318, 0.0007], ["Ga", 0.4972, 0.0003, 0.999], ["Ga", 0.6685, 0.3322, 0.9993], ["Ga", 0.8335, 0.6642, 0.9997], ["Ga", 0.8328, 0.1658, 0.0018], ["N", 0.1643, 0.6621, 0.0144], ["N", 0.3323, 0.9981, 0.015], ["N", 0.168, 0.1638, 0.0148], ["N", 0.3351, 0.4982, 0.0148], ["N", 0.5023, 0.8344, 0.0127], ["N", 0.5009, 0.3319, 0.0123], ["N", 0.6681, 0.666, 0.0147], ["N", 0.835, 0.9996, 0.0143], ["N", 0.6652, 0.1649, 0.0138], ["N", 0.8359, 0.4984, 0.0133], ["N", 0.9991, 0.8306, 0.0139], ["N", 0.0021, 0.3297, 0.0145], ["Ga", 0.1658, 0.6658, 0.0563], ["Ga", 0.3334, 0.0, 0.0564], ["Ga", 0.1671, 0.1664, 0.0565], ["Ga", 0.334, 0.4997, 0.0564], ["Ga", 0.5006, 0.8342, 0.0556], ["Ga", 0.5002, 0.3333, 0.0554], ["Ga", 0.6669, 0.6665, 0.0562], ["Ga", 0.8336, 1.0, 0.0563], ["Ga", 0.6658, 0.1663, 0.0559], ["Ga", 0.8338, 0.5, 0.0557], ["Ga", 0.9996, 0.8326, 0.0561], ["Ga", 0.0005, 0.3331, 0.0564], ["N", 0.0, 0.5, 0.0699], ["N", 0.1667, 0.8333, 0.0699], ["N", 0.0, 0.0, 0.0699], ["N", 0.1667, 0.3333, 0.0699], ["N", 0.3333, 0.6667, 0.0699], ["N", 0.3333, 0.1667, 0.0699], ["N", 0.5, 0.5, 0.0699], ["N", 0.6667, 0.8333, 0.0699], ["N", 0.5, 0.0, 0.0699], ["N", 0.6667, 0.3333, 0.0699], ["N", 0.8333, 0.6667, 0.0699], ["N", 0.8333, 0.1667, 0.0699], ["Ga", 0.0, 0.5, 0.1122], ["Ga", 0.1667, 0.8333, 0.1122], ["Ga", 0.0, 0.0, 0.1122], ["Ga", 0.1667, 0.3333, 0.1122], ["Ga", 0.3333, 0.6667, 0.1122], ["Ga", 0.3333, 0.1667, 0.1122], ["Ga", 0.5, 0.5, 0.1122], ["Ga", 0.6667, 0.8333, 0.1122], ["Ga", 0.5, 0.0, 0.1122], ["Ga", 0.6667, 0.3333, 0.1122], ["Ga", 0.8333, 0.6667, 0.1122], ["Ga", 0.8333, 0.1667, 0.1122], ["N", 0.1667, 0.6667, 0.126], ["N", 0.3333, 1.0, 0.126], ["N", 0.1667, 0.1667, 0.126], ["N", 0.3333, 0.5, 0.126], ["N", 0.5, 0.8333, 0.126], ["N", 0.5, 0.3333, 0.126], ["N", 0.6667, 0.6667, 0.126], ["N", 0.8333, 1.0, 0.126], ["N", 0.6667, 0.1667, 0.126], ["N", 0.8333, 0.5, 0.126], ["N", 0.0, 0.8333, 0.126], ["N", 1.0, 0.3333, 0.126], ["Ga", 0.1667, 0.6667, 0.1682], ["Ga", 0.3333, 1.0, 0.1682], ["Ga", 0.1667, 0.1667, 0.1682], ["Ga", 0.3333, 0.5, 0.1682], ["Ga", 0.5, 0.8333, 0.1682], ["Ga", 0.5, 0.3333, 0.1682], ["Ga", 0.6667, 0.6667, 0.1682], ["Ga", 0.8333, 1.0, 0.1682], ["Ga", 0.6667, 0.1667, 0.1682], ["Ga", 0.8333, 0.5, 0.1682], ["Ga", 0.0, 0.8333, 0.1682], ["Ga", 1.0, 0.3333, 0.1682], ["N", 0.0, 0.5, 0.182], ["N", 0.1667, 0.8333, 0.182], ["N", 0.0, 0.0, 0.182], ["N", 0.1667, 0.3333, 0.182], ["N", 0.3333, 0.6667, 0.182], ["N", 0.3333, 0.1667, 0.182], ["N", 0.5, 0.5, 0.182], ["N", 0.6667, 0.8333, 0.182], ["N", 0.5, 0.0, 0.182], ["N", 0.6667, 0.3333, 0.182], ["N", 0.8333, 0.6667, 0.182], ["N", 0.8333, 0.1667, 0.182], ["Ga", 0.0, 0.5, 0.2243], ["Ga", 0.1667, 0.8333, 0.2243], ["Ga", 0.0, 0.0, 0.2243], ["Ga", 0.1667, 0.3333, 0.2243], ["Ga", 0.3333, 0.6667, 0.2243], ["Ga", 0.3333, 0.1667, 0.2243], ["Ga", 0.5, 0.5, 0.2243], ["Ga", 0.6667, 0.8333, 0.2243], ["Ga", 0.5, 0.0, 0.2243], ["Ga", 0.6667, 0.3333, 0.2243], ["Ga", 0.8333, 0.6667, 0.2243], ["Ga", 0.8333, 0.1667, 0.2243], ["N", 0.1667, 0.6667, 0.2381], ["N", 0.3333, 1.0, 0.2381], ["N", 0.1667, 0.1667, 0.2381], ["N", 0.3333, 0.5, 0.2381], ["N", 0.5, 0.8333, 0.2381], ["N", 0.5, 0.3333, 0.2381], ["N", 0.6667, 0.6667, 0.2381], ["N", 0.8333, 1.0, 0.2381], ["N", 0.6667, 0.1667, 0.2381], ["N", 0.8333, 0.5, 0.2381], ["N", 0.0, 0.8333, 0.2381], ["N", 1.0, 0.3333, 0.2381], ["H", 0.3333, 1.0, 0.2601], ["H", 0.1667, 0.1667, 0.2601], ["H", 0.3333, 0.5, 0.2601], ["H", 0.5, 0.8333, 0.2601], ["H", 0.6667, 0.6667, 0.2601], ["H", 0.6667, 0.1667, 0.2601], ["H", 0.8333, 0.5, 0.2601], ["H", 0.0, 0.8333, 0.2601], ["H", 1.0, 0.3333, 0.2601], ["O", 0.32, 0.9525, 0.6959], ["O", 0.1687, 0.8424, 0.6438], ["O", 0.4468, 0.152, 0.8868], ["Ti", 0.0516, 0.0713, 0.8269], ["O", 0.7791, 0.1277, 0.8542], ["Ti", 0.6227, 0.1572, 0.8759], ["O", 0.673, 0.6994, 0.8], ["O", 0.2315, 0.4989, 0.9088], ["Ti", 0.82, 0.3199, 0.9385], ["O", 0.8548, 0.7128, 0.8531], ["O", 0.7772, 0.9545, 0.9077], ["O", 0.0133, 0.0852, 0.8658], ["Ti", 0.8498, 0.0206, 0.9432], ["O", 0.6678, 0.638, 0.9042], ["Ti", 0.7099, 0.2465, 0.7054], ["O", 0.9823, 0.8315, 0.6909], ["Ti", 0.2818, 0.4678, 0.7716], ["O", 0.0685, 0.5515, 0.7485], ["Ti", 0.8782, 0.1067, 0.8847], ["O", 0.2072, 0.5422, 0.7966], ["Ti", 0.6801, 0.9865, 0.6629], ["O", 0.5317, 0.4752, 0.8509], ["O", 0.1897, 0.3321, 0.9611], ["O", 0.6842, 0.2137, 0.7427], ["O", 0.0518, 0.1918, 0.696], ["O", 0.7184, 0.3349, 0.8612], ["O", 0.3744, 0.4127, 0.7968], ["Ti", 0.9903, 0.0156, 0.6828], ["O", 0.6022, 0.431, 0.7638], ["O", 0.0052, 0.0187, 0.9612], ["O", 0.2891, 0.6953, 0.8519], ["O", 0.1493, 0.8425, 0.7507], ["O", 0.2107, 0.5087, 0.6967], ["Ti", 0.6065, 0.0505, 0.7712], ["Ti", 0.5146, 0.2543, 0.7484], ["Ti", 0.2231, 0.2533, 0.7154], ["O", 0.0827, 0.6849, 0.6966], ["O", 0.7811, 0.1786, 0.7898], ["O", 0.3047, 0.6368, 0.9629], ["Ti", 0.6739, 0.6645, 0.9434], ["O", 0.8375, 0.7038, 0.6446], ["Ti", 0.3218, 0.5104, 0.6659], ["O", 0.087, 0.6903, 0.8105], ["O", 0.1824, 0.013, 0.915], ["O", 0.8802, 0.6474, 0.769], ["Ti", 0.6777, 0.715, 0.6706], ["Ti", 0.5485, 0.4008, 0.6741], ["O", 0.1719, 0.8302, 0.9621], ["Ti", 0.8905, 0.2039, 0.8184], ["O", 0.6957, 0.7276, 0.7403], ["Ti", 0.9955, 0.7032, 0.6619], ["O", 0.7075, 0.8425, 0.9606], ["O", 0.6424, 0.8184, 0.641], ["Ti", 0.5507, 0.7526, 0.7308], ["Ti", 0.9028, 0.4283, 0.872], ["O", 0.8913, 0.3811, 0.6991], ["O", 0.6396, 0.3561, 0.6472], ["Ti", 0.0325, 0.774, 0.8417], ["Ti", 0.6716, 0.6448, 0.8655], ["O", 0.5775, 0.9202, 0.7425], ["Ti", 0.1463, 0.8855, 0.713], ["Ti", 0.1705, 0.3501, 0.8864], ["O", 0.0535, 0.9135, 0.8169], ["Ti", 0.2742, 0.1055, 0.8798], ["O", 0.2, 0.9106, 0.8627], ["Ti", 0.3462, 0.9844, 0.6584], ["O", 0.4791, 0.1047, 0.7744], ["O", 0.1807, 0.337, 0.7459], ["O", 0.99, 0.3168, 0.883], ["O", 0.3263, 0.8563, 0.9104], ["O", 0.8222, 0.1554, 0.9611], ["O", 0.7007, 0.3362, 0.96], ["O", 0.8056, 0.1276, 0.6436], ["O", 0.2979, 0.1385, 0.9607], ["O", 0.8151, 0.6605, 0.9604], ["Ti", 0.1679, 0.1472, 0.9369], ["O", 0.2635, 0.1817, 0.8427], ["O", 0.6303, 0.7763, 0.8544], ["O", 0.5003, 0.9775, 0.6438], ["O", 0.8884, 0.4528, 0.9106], ["O", 0.3668, 0.3701, 0.6907], ["O", 0.4646, 0.0092, 0.9607], ["O", 0.3481, 0.2264, 0.7414], ["O", 0.206, 0.3666, 0.6443], ["O", 0.0024, 0.4464, 0.9604], ["O", 0.7238, 0.1742, 0.908], ["O", 0.4119, 0.6168, 0.7517], ["O", 0.5661, 0.2901, 0.7055], ["O", 0.1514, 0.054, 0.7095], ["Ti", 0.1424, 0.5683, 0.8297], ["Ti", 0.7037, 0.6183, 0.7685], ["O", 0.5253, 0.7009, 0.6919], ["O", 0.0242, 0.6084, 0.8613], ["O", 0.5767, 0.9133, 0.8003], ["O", 0.2466, 0.4278, 0.8517], ["O", 0.8569, 0.9984, 0.8184], ["Ti", 0.0638, 0.5179, 0.7094], ["Ti", 0.3353, 0.8533, 0.8718], ["Ti", 0.3638, 0.3758, 0.8341], ["O", 0.9722, 0.393, 0.832], ["O", 0.3342, 0.6515, 0.6445], ["O", 0.9866, 0.5579, 0.6437], ["O", 0.5111, 0.5269, 0.6471], ["O", 0.6785, 0.5656, 0.6889], ["O", 0.2615, 0.2559, 0.9012], ["Ti", 0.6757, 0.8486, 0.8177], ["O", 0.0061, 0.1633, 0.92], ["O", 0.3544, 0.1421, 0.6462], ["O", 0.0213, 0.0227, 0.6454], ["O", 0.7867, 0.9104, 0.6847], ["Ti", 0.0547, 0.6805, 0.7699], ["Ti", 0.1802, 0.4846, 0.9463], ["Ti", 0.3065, 0.9554, 0.9407], ["O", 0.5206, 0.5357, 0.9609], ["O", 0.0675, 0.2238, 0.8087], ["O", 0.647, 0.0718, 0.6925], ["O", 0.5066, 0.9811, 0.8605]]}, "definitions": "The barrier for holes is the channel's valence edge less the insulator's, and that for electrons is the insulator's conduction edge less the channel's. By our own rule, the glass's valence edge passes over one filled level for every 20 anions, which in oxides usually puts it 0.2 to 0.7 eV under the highest, and with nitrogen can put it further. Its conduction edge passes over up to as many empty levels that are spread over fewer than ten atoms.", "notes_on_the_results": {"known_limit": "Against 12 measured cases on GaN and SiC, ten of this method's conduction edges were within about 0.8 eV, as often high as low. MgO's was about 3 eV too low, and that of an oxide of Al and Ti 1.5 eV too high. So a change in the barrier for electrons between insulators was no better than predicting none. "}, "run_times": ["r²SCAN and HSE06 on the channel's crystal (4 atoms): 11 s on 16 vCPUs (Intel Xeon).", "melt, quench and vibrations of the glass with PET-MAD, 6 runs (105 atoms): 1,273 to 3,228 s each on 4 vCPUs (AMD EPYC, Intel Xeon).", "r²SCAN relaxation of the glass in the DFT code, 6 runs (105 atoms): 143 to 1,404 s each on 16 vCPUs (AMD EPYC, Intel Xeon).", "levels of the glass in the DFT code, once with HSE06 and twice with dielectric-dependent PBE0, 6 runs (105 atoms): 282 to 732 s each on 16 vCPUs (AMD EPYC).", "melt and quench of the insulator on the channel with PET-MAD, 10 runs (285 atoms): 638 to 1,809 s each on 16 vCPUs (AMD EPYC, Intel Xeon).", "r²SCAN relaxation of the stack in the DFT code, 10 runs (375 atoms): 425 to 1,626 s each on 16 vCPUs (AMD EPYC, Intel Xeon)."]}